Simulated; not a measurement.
{"formula": "Y2NBr2Cl", "space_group": "C2/m", "property": "effective masses", "method": {"name": "r²SCAN+rVV10 without spin–orbit coupling or phonons, as the bare bands' conductivity masses, averaged over each edge's carriers at 300 K", "program": "The DFT code and BoltzTraP2 26.3.1", "known_error": "In our tests against HSE06 with spin–orbit coupling, r²SCAN's mean masses were 8% off for the electrons of 12 semiconductors and 13% off for the holes of nine, which were mostly too light."}, "notes": ["A carrier's mass is the harmonic mean over directions.", "The distance to the next band is the least at one k-point, among the states within 0.1 eV of the edge.", "Values are capped at 50 mₑ. A heavier mass is only rough, and the interpolation's noise can make it far too light.", "Coordinates of k are in the reciprocal axes of the conventional cell.", "The remaining notes are on the crystal's structure and ground state.", "The gap of a halide in r²SCAN+rVV10 is typically 25 to 35% too narrow, by our tests."], "caution": "The crystal's structure or ground state is in some doubt; see the notes after the results.", "values": {"electron_mass_mₑ": 1.3, "electron_masses_by_direction_mₑ": {"along b": 0.83, "at 16° from a": 1.3, "at 16° from the normal to the ab plane": 3.0}, "electron_density_of_states_mass_mₑ": 1.3, "effective_density_of_conduction_states_at_300_K_per_cm3": 3.8e+19, "conduction_bottom_at": "zone-boundary point k = (1, 0, 0)", "distance_to_the_next_conduction_band_eV": 1.42, "hole_mass_mₑ": 2.8, "hole_masses_by_direction_mₑ": {"along b": 0.96, "at 3° from c": "over 50", "at 3° from the normal to the bc plane": "over 50"}, "hole_density_of_states_mass_mₑ": 6.8, "effective_density_of_valence_states_at_300_K_per_cm3": 4.5e+20, "valence_top_at": "near k = (0.01, 0.51, −0.5)", "distance_to_the_next_valence_band_eV": 0.39}, "structure": {"cell": {"a": 15.981, "b": 3.851, "c": 10.578, "beta": 118.97}, "sites": [["Y", "4i", 0.0862, 0, 0.4533], ["Y", "4i", 0.367, 0, 0.2128], ["N", "4i", 0.0733, 0, 0.6551], ["Br", "4i", 0.16, 0, 0.0224], ["Br", "4i", 0.4441, 0, 0.7674], ["Cl", "4i", 0.2811, 0, 0.3931]], "relaxed_in": "r²SCAN+rVV10", "starting_structure": "a calculated one from the Open Quantum Materials Database"}, "ground_state": {"method": "r²SCAN+rVV10", "program": "dft", "energy_above_hull_meV_per_atom": 0, "magnetic_order": "none"}, "notes_on_the_results": {"notes": ["Holes, whose edge lies at a point near k = (0.01, 0.51, −0.5): 0.96 mₑ along b, 59 at 3° from c and 540 at 3° from the normal to the bc plane, with a harmonic mean of 2.84. Their density-of-states mass, with all bands and valleys, is 6.83 mₑ. At the edge's own wavevector, the next band lies 0.56 eV lower. Among the states within 0.1 eV of the edge, that vertical distance falls to about 0.39 eV.", "The remaining notes are on the crystal's structure and ground state.", "The crystal's strongest bonds, judged by their lengths, formed layers before its relaxation, and now form a three-dimensional network."]}, "run_times": {"this_property": ["r²SCAN+rVV10 single point with band energies, 5 runs (12 atoms, 36 k-points): from 6 s (bands at 64 k-points) to 12 s (bands at 320 k-points) on 16 vCPUs, summing to 51 s.", "r²SCAN+rVV10 single point with band energies (12 atoms, 36 k-points, bands at 1 k-point): 8 s on 4 vCPUs (Intel Xeon).", "BoltzTraP2, band interpolation and Boltzmann transport (12 atoms, 3 bands, 566 irreducible k-points): 6 s on 4 vCPUs (AMD EPYC).", "Together these used 15 vCPU-minutes."]}}